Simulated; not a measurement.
{"formula": "Bi2ZnZrO6", "space_group": "R3", "property": "point defect", "of": {"defect": "Nb on Zr's site"}, "method": {"name": "HSE06 supercell at one k-point, with the atoms held where r²SCAN left them after a search in PBEsol, and corrected for its size", "program": "VASP 6.6.1, with our DFT code for the band gap and the permittivities, and pydefect 0.10.1 for the correction"}, "notes": ["Charges from +1 to −3 were calculated, in a supercell of 60 atoms whose images lie 10.0 Å apart. There, at one mean-value k-point, away from Γ, VASP relaxed 19 defect structures with PBEsol, and then, with r²SCAN, the best at each charge that the defect held. A relaxation stops, often at its first step in the second functional, once it is predicted to gain under 4 meV more in the first or 8 meV in the second, and that gain is counted. One that runs out of steps may have up to 50 meV left. The size correction (after Kumagai and Oba) uses a static permittivity of 26 to 39 by axis.", "Each charge's spin was chosen at a k-point that splits degenerate levels, and in PBEsol unless another came close there, so a higher one may be the true one. Only the nearest neighbours are listed, so longer bonds may be left out.", "In such a compound of Bi, HSE06's gap may be too wide as well as too narrow, and the levels' depths err with it.", "The remaining notes are on the crystal's structure and ground state.", "With spin–orbit coupling a gap in r²SCAN is usually too narrow, so it needn't be nearer the real one than the gap without."], "caution": "Some of these results are doubtful; see the notes after them.", "structure": {"cell": {"a": 5.761, "c": 14.417}, "sites": [["Bi", "3a", 0, 0, 0], ["Bi", "3a", 0, 0, 0.4999], ["Zn", "3a", 0, 0, 0.2215], ["Zr", "3a", 0, 0, 0.7154], ["O", "9b", 0.0991, 0.3549, 0.7763], ["O", "9b", 0.0974, 0.7345, 0.2766]], "relaxed_in": "r²SCAN", "starting_structure": "a calculated one from the Alexandria database"}, "values": {"host_band_gap_eV": 4.26, "stable_charges": null, "transition_levels": [{"charges": "+1/-1", "above_valence_band_eV": null, "below_conduction_band_eV": null}, {"charges": "-1/-3", "above_valence_band_eV": null, "below_conduction_band_eV": null}]}, "ground_state": {"method": "r²SCAN", "program": "our DFT code", "energy_above_hull_meV_per_atom": 74, "magnetic_order": "none"}, "notes_on_the_results": {"notes": ["VASP then ran HSE06 on six of the defect's structures and on the perfect cell, with the atoms held. Those are the states that were stable in r²SCAN or might become so, with any other spin that lay lowest in PBEsol but that neither of the two could hold, and the hybrid hasn't tested any other charge. The valence-band top is the perfect cell's highest level, moved by r²SCAN's step from its k-point to the true top, and the gap of 4.3 eV is HSE06's by our DFT code. These values leave out spin–orbit coupling, which narrows the ground state's gap by 0.44 eV.", "The study in r²SCAN has these doubts. At a charge of −1, but for the move of the conduction-band bottom to HSE06's, electrons are bound hardly more deeply than in the perfect crystal, if at all, and may lie on the host. So that charge isn't counted. The charge 0 misses being stable by 0.17 eV. But its electron is taken to move with the conduction-band bottom from r²SCAN to HSE06, which adds 0.19 eV, while those at −1 aren't, in much the same structure. So it may be stable, and its energy and levels aren't settled. Whether a charge more negative than 0 is stable isn't known, since that turns on an energy that this method can't give. The hybrid ran only on its structures, so a level beside a charge of −1 isn't settled here either.", "As the Fermi level rises through the gap, the defect's charge seems to go from +1 to −1, then −3. (+1/−1) isn't settled, and came out 3.33 eV above the valence-band top and 0.93 eV below the conduction-band bottom. It takes more than one electron at once (negative U), and there the charge 0 lies 0.33 eV higher. (−1/−3) isn't settled, and came out 3.50 eV above the valence-band top and 0.76 eV below the conduction-band bottom. It takes more than one electron at once (negative U), and there the charge −2 lies 0.28 eV higher.", "Counting from the valence-band top, the study from r²SCAN's energies, in the same gap, has (+1/−1) at 3.27 eV; (−1/−3) at 3.53 eV. Not all of that study's levels are settled.", "At a charge of +1, it has 6 O at 1.92 to 2.16 Å, where Zr had 6 O at 2.03 to 2.20 Å. At a charge of −1, it has 6 O at 1.97 to 2.31 Å, where Zr had 6 O at 2.03 to 2.20 Å, and one Bi atom has moved 0.9 Å towards the defect's site. At a charge of −3, it has 5 O at 2.03 to 2.25 Å, where Zr had 6 O at 2.03 to 2.20 Å (of which 1 O is now 2.48 Å away), and lies 0.3 Å off the site, and one Bi atom has moved 0.9 Å towards the defect's site.", "At a charge of −3 at least one starting structure didn't settle, or rearranged the whole cell, and is left out. Where Nb has a partly filled d or f shell, its levels are less sure, since its structures and spins come from semilocal functionals, and a hybrid too can misplace such a shell.", "The remaining notes are on the crystal's structure and ground state.", "Without spin–orbit coupling, a wide gap in r²SCAN of an oxide of Bi is typically within about 10% of the measured edge of absorption."], "on_the_method": {"known_error": "Twenty donors' levels were 0.13 eV from measured ones on average, but the eight deeper than 0.1 eV were 0.3 off and the worst 1.2."}}, "run_times": {"this_property": ["Our DFT code, r²SCAN single point (10 atoms, 4×4×4 k-mesh): 6 s on 4 vCPUs (AMD EPYC).", "Our DFT code, HSE06 single point with band energies (10 atoms, 50 k-points, bands at 2 k-points): 28 s on 16 vCPUs (Intel Xeon).", "Our DFT code, r²SCAN single point with band energies (10 atoms, 5×5×5 k-mesh, bands at 4 k-points): 9 s on 4 vCPUs (AMD EPYC).", "Our DFT code, r²SCAN DFPT Γ-point phonons, permittivity and Born charges with their ground state (10 atoms, 4×4×4 k-mesh, further k-points of its own for the field's response): 21 s on 16 vCPUs (AMD EPYC).", "pydefect, finite-size charge corrections, 33 runs: 2 to 3 s each on 4 vCPUs (AMD EPYC), summing to 75 s.", "Its runs, timed or not, include those on the perfect crystal, and the semilocal search for the defect's structures."]}}